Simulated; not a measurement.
{"formula": "AcAsO4", "space_group": "P2_1/c", "property": "electric field gradients and quadrupole couplings", "method": {"name": "r²SCAN", "program": "dft", "known_error": "In our tests on 74 crystals, 83 quadrupole couplings of various elements lay typically 10% from the measured ones, and within 25% four times in five, though small ones can be far off."}, "notes": ["The gradients are for atoms at rest. Vzz is the tensor's principal value of largest size. A coupling is the size of eQVzz/h, for the isotope's tabulated quadrupole moment Q (Stone, IAEA, INDC(NDS)-0833, 2021). A site's number counts its element's sites in the structure's order.", "We haven't compared a gradient at Ac with measurement, so the known error doesn't cover it.", "The values leave out spin–orbit coupling.", "The remaining notes are on the crystal's structure and ground state.", "The gap in r²SCAN is typically 20 to 30% too narrow, by our tests."], "caution": "The crystal's structure or ground state is in some doubt; see the notes after the results.", "structure": {"cell": {"a": 6.916, "b": 7.416, "c": 8.684, "beta": 126.6}, "sites": [["Ac", "4e", 0.1808, 0.1577, 0.2821], ["As", "4e", 0.3073, 0.6646, 0.1942], ["O", "4e", 0.106, 0.6633, 0.6127], ["O", "4e", 0.1858, -0.0017, 0.7476], ["O", "4e", 0.333, 0.612, 0.0173], ["O", "4e", 0.407, 0.2171, 0.1245]], "relaxed_in": "r²SCAN", "starting_structure": "a guess, made by putting other elements into another crystal's structure, and relaxing or resizing it with learned potentials"}, "values": {"sites": {"Ac": {"Vzz_1e21_V_per_m2": 24.7, "asymmetry": 0.47}, "As": {"Vzz_1e21_V_per_m2": -3.27, "asymmetry": 0.53, "Vzz_axis": "at 36° to its shortest bond (to O)", "isotope": "75As", "quadrupole_coupling_size_MHz": 24.6, "highest_NQR_line_MHz": 12.9}, "O1": {"Vzz_1e21_V_per_m2": 11.6, "asymmetry": 0.09, "isotope": "17O", "quadrupole_coupling_size_MHz": 7.19, "highest_NQR_line_MHz": 2.15}, "O2": {"Vzz_1e21_V_per_m2": 12.4, "asymmetry": 0.11, "isotope": "17O", "quadrupole_coupling_size_MHz": 7.7, "highest_NQR_line_MHz": 2.31}, "O3": {"Vzz_1e21_V_per_m2": 11.7, "asymmetry": 0.03, "isotope": "17O", "quadrupole_coupling_size_MHz": 7.25, "highest_NQR_line_MHz": 2.17}, "O4": {"Vzz_1e21_V_per_m2": 12.5, "asymmetry": 0.07, "isotope": "17O", "quadrupole_coupling_size_MHz": 7.72, "highest_NQR_line_MHz": 2.31}}}, "ground_state": {"method": "r²SCAN", "program": "dft", "energy_above_hull_meV_per_atom": 0, "magnetic_order": "none"}, "notes_on_the_results": {"notes": ["By Löwdin's projections, As's p orbital along the axis of Vzz holds 0.66 electrons, and the two across it 0.67 each on average. These counts move charge from anions to cations, so they compare only between sites with like neighbours, and to about 0.03 electron. In our tests an imbalance of under 0.2 electron followed the gradient poorly.", "The remaining notes are on the crystal's structure and ground state.", "Learned potentials relaxed some other structures of this formula and put them higher, and DFT didn't calculate them, so one may still be lower."]}, "run_times": {"this_property": ["r²SCAN single point with electric field gradients (24 atoms, 120 k-points): 9 s on 16 vCPUs (AMD EPYC).", "r²SCAN single point (24 atoms, 120 k-points): 36 s on 16 vCPUs (Intel Xeon).", "Together these used 12 vCPU-minutes."]}}